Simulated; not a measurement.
{"formula": "Na2VOF5", "space_group": "P1", "property": "spin–orbit splittings at the band edges", "method": {"name": "r²SCAN with spin–orbit coupling", "program": "dft", "known_error": "In our tests on 11 semiconductors with no atom heavier than tellurium, r²SCAN's split-off energies were typically 5% under the measured ones (in Carrier and Wei, arXiv:cond-mat/0403409), while its gaps are usually too narrow, and its spin splittings have had only one test against measurement (Sakano et al., arXiv:1205.3005)."}, "notes": ["The bands, and so the gap, were made self-consistent with spin–orbit coupling, with no atom moved.", "Coordinates of k are in the reciprocal axes of the conventional cell.", "The remaining notes are on the crystal's structure and ground state.", "In a chromate or an alkali metal's vanadate, the gap in r²SCAN can be too wide, as four were by 15 to 23% in our tests."], "values": {"r²SCAN_gap_without_the_coupling_eV": 3.3, "r²SCAN_gap_with_the_coupling_eV": 3.29, "valence_top_at": "near k = (−0.08, 0.04, 0.08)", "conduction_bottom_at": "near k = (0, 0, 0.42)", "valence_spin_splitting_meV": 2, "valence_spin_splitting_coefficient_α_eV_Å": "under 0.05", "conduction_spin_splitting_meV": 0, "conduction_spin_splitting_coefficient_α_eV_Å": "under 0.05"}, "structure": {"cell": {"a": 5.455, "b": 5.549, "c": 5.69, "alpha": 104.49, "beta": 109.62, "gamma": 109.36}, "sites": [["Na", "1a", 0, 0, 0], ["Na", "1a", 0.02, 0.607, 0.432], ["V", "1a", 0.5196, 0.8109, 0.2372], ["O", "1a", 0.7391, 0.8513, 0.5312], ["F", "1a", 0.232, 0.4696, 0.161], ["F", "1a", 0.2415, 0.7682, 0.8789], ["F", "1a", 0.317, 0.9721, 0.3623], ["F", "1a", 0.6686, 0.6381, 0.0478], ["F", "1a", 0.7541, 0.1411, 0.2424]], "relaxed_in": "r²SCAN", "starting_structure": "a calculated one from the Alexandria database"}, "ground_state": {"method": "r²SCAN", "program": "dft", "energy_above_hull_meV_per_atom": 23, "magnetic_order": "none"}, "notes_on_the_results": {"notes": ["Without the coupling, neither edge is a threefold level that lies clear of the other bands, so no split-off energy is given.", "Spins at the valence edge: the band's two branches lie 1.8 meV apart. The edge lies 0.124 Å⁻¹ from Γ, where time reversal makes them meet, and under 1 meV higher than the band there. Near Γ they have no splitting that is linear in k, or one with a coefficient under 0.05 eV Å. The fit gives about 0.011, which is too small to be resolved here.", "Spins at the conduction edge: the band's two branches lie within 1 meV of each other. Near the zone-boundary point k = (0, 0, 0.5) they have no splitting that is linear in k, or one with a coefficient under 0.05 eV Å."]}, "run_times": {"this_property": ["r²SCAN+SOC single point with band energies (9 atoms, 80 k-points, with a search for the band edges over many further k-points): 23 s on 16 vCPUs (Intel Xeon)."]}}